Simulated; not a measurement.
{"formula": "YFe6Ge6", "space_group": "Cmcm", "property": "orbital make-up of the electronic states", "method": {"name": "r²SCAN, with Löwdin's projections of the states", "program": "our DFT code", "known_error": "In our tests on 61 crystals, our DFT code and VASP agreed within 0.05 eV on a centre and 1 point on a share nine times in ten, but another choice of orbitals often changes a share by 10 to 60% of itself, and typically moves a centre by 0.1 eV, or by 0.3 for an early metal's d and 0.7 for a metal's p."}, "notes": ["Our DFT code projects the states on free atoms' orbitals, made orthogonal by Löwdin's method, and our own script averages over energy, so counts and shares are approximate.", "A shell's centre is the mean energy of the middle 80% of its filled states, over all its element's atoms, and its marks are the means around their 10% and 90% points. Its count includes its share of the bonds, so a formally empty shell has one too.", "Energies are from the Fermi level, and states are counted down to −12 eV, or −17 for Y 4d, Ge 4s and Ge 4p. A shell may have gaps between its marks, so its centre is a mean and needn't be a level. Weight in a distant band can pull a mark far out, and the centre too.", "Densities of states are of both spins, and are converged to about 5%, except beside narrow peaks and in dips. Those at the Fermi level are averaged over about 0.1 eV, so beside a steep edge they take in its tail.", "The rest of the states lies in shells that aren't named, such as most elements' outer s, or in no orbital, as between the atoms. Most metals' empty p shells aren't projected on, so their neighbours' counts and shares take in part of that weight.", "The d shell of Y is wide enough to take in part of the neighbours' states, so its weight in the filled states and at the Fermi level can be too high.", "The remaining notes are on the crystal's structure and ground state.", "r²SCAN puts the magnetic metals Cr, Fe and Co too low in energy beside many of their compounds, so one that has been made can seem unstable, most of all where that element is among its competing phases.", "r²SCAN can give a metal moments that are too large, or that the real one lacks, and can choose the wrong order."], "values": {"filled_shells": {"Y 4d": {"electrons_per_atom": 2.5, "centre_eV": -3.45, "lower_mark_eV": -9.2, "upper_mark_eV": -0.7}, "Fe 3d": {"electrons_per_atom": 6.8, "centre_eV": -2.93, "lower_mark_eV": -5.0, "upper_mark_eV": -1.1}, "Ge 4s": {"electrons_per_atom": 1.4, "centre_eV": -9.35, "lower_mark_eV": -12.0, "upper_mark_eV": -4.3}, "Ge 4p": {"electrons_per_atom": 3.0, "centre_eV": -4.09, "lower_mark_eV": -8.2, "upper_mark_eV": -1.3}}, "states_at_the_fermi_level_per_eV_per_atom": 0.35, "mean_states_per_eV_per_atom_in_ranges_from_the_fermi_level": {"−1.5 to 0 eV": 0.51, "−0.3 to 0 eV": 0.29, "0 to 0.3 eV": 0.45, "0 to 1.5 eV": 0.76}, "shares_at_the_fermi_level_percent": {"Fe 3d": 61, "Ge 4p": 20, "Y 4d": 10, "Ge 4s": 4, "the rest": 5}, "states_at_the_fermi_level_per_eV_per_atom_of_its_element": {"Y 4d": 0.44, "Fe 3d": 0.47, "Ge 4s": 0.034, "Ge 4p": 0.15}}, "structure": {"cell": {"a": 8.175, "b": 17.699, "c": 5.128}, "sites": [["Y", "4c", 0, 0.1274, 0.25], ["Fe", "8d", 0.25, 0.25, 0], ["Fe", "8e", 0.2499, 0, 0], ["Fe", "8g", 0.2496, 0.3751, 0.25], ["Ge", "4c", 0, 0.2955, 0.25], ["Ge", "4c", 0, 0.46, 0.25], ["Ge", "4c", 0, 0.7895, 0.25], ["Ge", "4c", 0, 0.9579, 0.25], ["Ge", "8g", 0.1535, 0.6247, 0.25]], "relaxed_in": "r²SCAN", "starting_structure": "a calculated one from the Materials Project"}, "ground_state": {"method": "r²SCAN", "program": "our DFT code", "energy_above_hull_meV_per_atom": 2, "magnetic_order": "antiferromagnetic"}, "notes_on_the_results": {"notes": ["Within 1.5 eV of the Fermi level the density of states, per eV and atom and averaged over about 0.1 eV, is highest (1.38) at +1.15 eV. It stays above half of that from +0.93 to +1.48 eV. Within 1.5 eV of the Fermi level it is lowest (0.27) at −0.15 eV."]}, "run_times": {"this_property": ["Our DFT code, r²SCAN single point with density of states (52 atoms, 105 k-points, 416-point k-mesh for the density of states, spin-polarised): 19 min on 16 vCPUs (AMD EPYC)."]}}